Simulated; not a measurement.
{"formula": "ScRh7", "space_group": "Fm-3m", "property": "orbital make-up of the electronic states", "method": {"name": "r²SCAN, with Löwdin's projections of the states", "program": "our DFT code", "known_error": "In our tests on 61 crystals, our DFT code and VASP agreed within 0.05 eV on a centre and 1 point on a share nine times in ten, but another choice of orbitals often changes a share by 10 to 60% of itself, and typically moves a centre by 0.1 eV, or by 0.3 for an early metal's d and 0.7 for a metal's p."}, "notes": ["Our DFT code projects the states on free atoms' orbitals, made orthogonal by Löwdin's method, and our own script averages over energy, so counts and shares are approximate.", "A shell's centre is the mean energy of the middle 80% of its filled states, over all its element's atoms, and its marks are the means around their 10% and 90% points. Its count includes its share of the bonds, so a formally empty shell has one too.", "Energies are from the Fermi level, and states are counted down to −12 eV, or −17 for Sc 3d. A shell may have gaps between its marks, so its centre is a mean and needn't be a level. Weight in a distant band can pull a mark far out, and the centre too.", "Densities of states are of both spins, and are converged to about 5%, except beside narrow peaks and in dips. Those at the Fermi level are averaged over about 0.1 eV, so beside a steep edge they take in its tail.", "The rest of the states lies in shells that aren't named, such as most elements' outer s, or in no orbital, as between the atoms. Most metals' empty p shells aren't projected on, so their neighbours' counts and shares take in part of that weight.", "The d shell of Sc is wide enough to take in part of the neighbours' states, so its weight in the filled states and at the Fermi level can be too high."], "structure": {"cell": {"a": 7.68}, "sites": [["Sc", "4a", 0, 0, 0], ["Rh", "4b", 0.5, 0.5, 0.5], ["Rh", "24d", 0, 0.25, 0.25]], "relaxed_in": "r²SCAN", "starting_structure": "a calculated one from the Alexandria database"}, "values": {"filled_shells": {"Sc 3d": {"electrons_per_atom": 1.8, "centre_eV": -2.93, "lower_mark_eV": -5.0, "upper_mark_eV": -0.9}, "Rh 4d": {"electrons_per_atom": 8.2, "centre_eV": -2.89, "lower_mark_eV": -5.1, "upper_mark_eV": -0.7}}, "states_at_the_fermi_level_per_eV_per_atom": 0.85, "mean_states_per_eV_per_atom_in_ranges_from_the_fermi_level": {"−1.5 to 0 eV": 1.22, "−0.3 to 0 eV": 0.89, "0 to 0.3 eV": 0.93, "0 to 1.5 eV": 0.83}, "shares_at_the_fermi_level_percent": {"Rh 4d": 91, "Sc 3d": 2, "the rest": 7}, "states_at_the_fermi_level_per_eV_per_atom_of_its_element": {"Sc 3d": 0.15, "Rh 4d": 0.89}}, "ground_state": {"method": "r²SCAN", "program": "our DFT code", "energy_above_hull_meV_per_atom": 0, "magnetic_order": "none"}, "notes_on_the_results": {"notes": ["Within 1.5 eV of the Fermi level the density of states, per eV and atom and averaged over about 0.1 eV, is highest (1.59) at −1.45 eV. Within 1.5 eV of the Fermi level it is lowest (0.35) at the upper end of that range."]}, "run_times": {"this_property": ["Our DFT code, r²SCAN single point with density of states (8 atoms, 8×8×8 k-mesh, 15×15×15 k-mesh for the density of states): 16 s on 4 vCPUs (AMD EPYC)."]}}